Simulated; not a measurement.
{"formula": "Cu2CdGeSe2S2", "space_group": "C2", "property": "infrared spectrum", "method": {"name": "r²SCAN, from the harmonic vibrations at Γ and the Born charges", "program": "dft", "known_error": "In our tests of r²SCAN on 200 measured infrared and Raman lines of 41 crystals, half of the frequencies were within 1.6% and nine in ten within 7%, soft ones worst, but no intensity was compared with a measurement."}, "notes": ["By symmetry, the optical modes are 10A + 11B, seen in both Raman and infrared spectra.", "Only a few kinds of bond are examined in naming a mode's motion, so it may also stretch others.", "The lines are at their harmonic, transverse frequencies. Stability away from Γ wasn't calculated. Intensities are areas, averaged over directions and for a mole of the formula as it's written. A relative one has the largest as 100. Brackets give the direction of the field that is absorbed. Only the main shares of the kinetic energy are given.", "The remaining notes are on the crystal's structure and ground state.", "r²SCAN puts Cu's and Ag's filled d levels too high, so such a compound's gap is typically 0.6 to 1.1 eV too narrow, and can close."], "values": {"infrared_active_lines": 21, "strongest_line_cm-1": 354, "its_intensity_km_per_mol": 308, "total_intensity_km_per_mol": 1474, "highest_polar_longitudinal_frequency_cm-1": 368, "lines": [{"frequency_cm-1": 54, "symmetry": "B (⊥ b)", "relative_intensity": 1, "raman_active": true, "kinetic_energy": "Cd 39%, Cu 34%, Se 19%"}, {"frequency_cm-1": 54, "symmetry": "A (∥ b)", "relative_intensity": 0, "raman_active": true, "kinetic_energy": "Cd 38%, Cu 35%, Se 21%"}, {"frequency_cm-1": 73, "symmetry": "A (∥ b)", "relative_intensity": 2, "raman_active": true, "kinetic_energy": "Cu 83%"}, {"frequency_cm-1": 76, "symmetry": "B (⊥ b)", "relative_intensity": 0, "raman_active": true, "kinetic_energy": "Cd 62%, Ge 18%"}, {"frequency_cm-1": 100, "symmetry": "B (⊥ b)", "relative_intensity": 2, "raman_active": true, "kinetic_energy": "Cu 56%, Ge 22%"}, {"frequency_cm-1": 100, "symmetry": "A (∥ b)", "relative_intensity": 0, "raman_active": true, "kinetic_energy": "Cu 61%, Ge 17%"}, {"frequency_cm-1": 130, "symmetry": "B (⊥ b)", "relative_intensity": 10, "raman_active": true, "kinetic_energy": "Cu 68%, Se 20%"}, {"frequency_cm-1": 148, "symmetry": "A (∥ b)", "relative_intensity": 10, "raman_active": true, "kinetic_energy": "Cu 46%, Cd 23%, Se 17%"}, {"frequency_cm-1": 158, "symmetry": "B (⊥ b)", "relative_intensity": 19, "raman_active": true, "kinetic_energy": "Cu 44%, Cd 22%, Se 18%"}, {"frequency_cm-1": 175, "symmetry": "A (∥ b)", "relative_intensity": 28, "raman_active": true, "kinetic_energy": "Se 73%, Cu 19%"}, {"frequency_cm-1": 178, "symmetry": "B (⊥ b)", "relative_intensity": 5, "raman_active": true, "kinetic_energy": "Se 70%, Cu 22%"}, {"frequency_cm-1": 183, "symmetry": "A (∥ b)", "relative_intensity": 1, "raman_active": true, "kinetic_energy": "Se 76%"}, {"frequency_cm-1": 193, "symmetry": "B (⊥ b)", "relative_intensity": 30, "raman_active": true, "kinetic_energy": "Se 50%, Ge 17%, Cd 15%"}, {"frequency_cm-1": 227, "symmetry": "A (∥ b)", "relative_intensity": 9, "raman_active": true, "kinetic_energy": "Se 59%, Ge 30%"}, {"frequency_cm-1": 263, "symmetry": "B (⊥ b)", "relative_intensity": 53, "raman_active": true, "kinetic_energy": "Ge 51%, Se 31%, S 16%"}, {"frequency_cm-1": 265, "symmetry": "B (⊥ b)", "relative_intensity": 24, "raman_active": true, "kinetic_energy": "S 80%", "motion": "stretches Cu–S"}, {"frequency_cm-1": 275, "symmetry": "A (∥ b)", "relative_intensity": 48, "raman_active": true, "kinetic_energy": "S 92%"}, {"frequency_cm-1": 276, "symmetry": "B (⊥ b)", "relative_intensity": 66, "raman_active": true, "kinetic_energy": "S 76%"}, {"frequency_cm-1": 286, "symmetry": "A (∥ b)", "relative_intensity": 7, "raman_active": true, "kinetic_energy": "S 82%", "motion": "stretches Cu–S"}, {"frequency_cm-1": 335, "symmetry": "A (∥ b)", "relative_intensity": 62, "raman_active": true, "kinetic_energy": "S 81%, Ge 18%", "motion": "stretches Ge–S"}, {"frequency_cm-1": 354, "symmetry": "B (⊥ b)", "relative_intensity": 100, "raman_active": true, "kinetic_energy": "S 72%, Ge 27%", "motion": "stretches Ge–S"}]}, "structure": {"cell": {"a": 12.092, "b": 5.626, "c": 5.64, "beta": 117.02}, "sites": [["Cu", "4c", 0.2505, 0, 0.2798], ["Cd", "2a", 0, 0.4955, 0], ["Ge", "2b", 0, 0.015, 0.5], ["Se", "4c", 0.1381, 0.7775, 0.8663], ["S", "4c", 0.1313, 0.2344, 0.4021]], "relaxed_in": "r²SCAN", "starting_structure": "a calculated one from the Open Quantum Materials Database"}, "ground_state": {"method": "r²SCAN", "program": "dft", "energy_above_hull_meV_per_atom": 12, "magnetic_order": "none"}, "notes_on_the_results": {"notes": ["The Born charges, as means over directions and each element's atoms, are 0.88 for Cu, 2.39 for Cd, 2.78 for Ge, −1.62 for Se and −1.85 for S. A line's dipole needn't follow from the mean Born charges, since their principal values run from −2.32 to −1.01 for Se and from −2.74 to −1.10 for S."]}, "run_times": {"this_property": ["r²SCAN DFPT Γ-point phonons, permittivity and Born charges with their ground state (8 atoms, 240 k-points, further k-points of its own for the field's response): 2.3 min on 16 vCPUs (AMD EPYC)."]}}